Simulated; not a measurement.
{"formula": "Zr5FePt2", "space_group": "Pbam", "property": "Mössbauer parameters", "of": {"nucleus": "57Fe"}, "method": {"name": "r²SCAN", "program": "dft", "known_error": "In our tests its isomer shifts missed 37 measured ones by 0.07 mm/s on average, and its splittings were typically a quarter off, but far more in FeSi, FeP and FeSe and where d orbitals are nearly degenerate."}, "notes": ["The parameters are for atoms at rest. Velocities are for the γ ray of 14.41 keV. The splitting has the sign of eQVzz, for the excited level's tabulated quadrupole moment Q of +160 mb (Stone, IAEA, INDC(NDS)-0833, 2021).", "The isomer shift is against α-iron, at room temperature, from the density at the nucleus by a straight line that is fitted to the measured shifts of 37 sites.", "Spin–orbit coupling is left out, which can move the gradients at and beside Pt. In our tests it moved some heavy elements' by next to nothing, and Bi's in Bi₂Se₃ by over half.", "The remaining notes are on the crystal's structure and ground state.", "r²SCAN puts the magnetic metals Cr, Fe and Co too low in energy beside many of their compounds, so one that has been made can seem unstable, most of all where that element is among its competing phases."], "structure": {"cell": {"a": 7.293, "b": 10.25, "c": 4.231}, "sites": [["Zr", "2a", 0, 0, 0], ["Zr", "4g", 0.1441, 0.2999, 0], ["Zr", "4h", 0.1806, 0.5824, 0.5], ["Fe", "2c", 0, 0.5, 0], ["Pt", "4h", 0.064, 0.8368, 0.5]], "relaxed_in": "r²SCAN", "starting_structure": "a calculated one from the Alexandria database"}, "values": {"sites": {"Fe": {"isomer_shift_mm_per_s": -0.74, "quadrupole_splitting_mm_per_s": 2.45, "Vzz_1e21_V_per_m2": 14.1, "asymmetry": 0.52, "Vzz_axis": "towards a neighbouring Zr"}}}, "ground_state": {"method": "r²SCAN", "program": "dft", "energy_above_hull_meV_per_atom": 80, "magnetic_order": "none"}, "notes_on_the_results": {"notes": ["By Löwdin's projections, Fe's d orbitals hold 7.02 electrons, and dxy + dx²−y² − (dxz + dyz)/2 − dz² is −0.02, with z along the axis of Vzz. These counts move charge from anions to cations, so they compare only between sites with like neighbours, and to about 0.03 electron. A positive imbalance makes Vzz more positive, but uneven p orbitals, which aren't counted, often outweigh it."]}, "run_times": {"this_property": ["r²SCAN single point with electric field gradients, 2 runs (16 atoms): 21 s (288 k-points) and 23 s (600 k-points) on 16 vCPUs (AMD EPYC).", "r²SCAN single point (16 atoms, 288 k-points): 17 s on 16 vCPUs (AMD EPYC).", "Together these used 16 vCPU-minutes."]}}